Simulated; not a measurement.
{"formula": "Zr3NbZn2", "space_group": "Cmmm", "property": "optical response and colour of a metal", "method": {"name": "r²SCAN", "program": "dft", "known_error": "In our tests on 21 metals, its reflectance near 633 nm missed the measured one by 4 percentage points in the median, but by 19 to 28 in copper, TiN and AuAl₂, and in an earlier test by 38 in VN."}, "notes": ["The spectrum is that of independent particles, without local fields or spin–orbit coupling. The free electrons' damping isn't calculated, but taken as 0.1 eV. The transitions between bands are smeared by 0.1 eV, and their lifetimes, which would smooth peaks and dips, are left out.", "A reflectance is a flat surface's at normal incidence, and the colour is that of its mirror reflection in daylight. They and ε are means over polarisations. The film is free-standing and has that mean ε, and the sunlight is AM1.5G. The sphere is far smaller than the wavelength, and a value for a range is a mean over photon energy.", "The lowest plasmon is taken as the first energy at which ε₁ rises through zero with an ε₂ under 2, or under 5 if that zero is sharp. The strongest peak of energy loss can lie far higher. Over 8 eV ε₁ often grazes zero, so the plasmon can be many eV wide, and another zero could have counted. Its energy hasn't been tested against measurement."], "structure": {"cell": {"a": 4.823, "b": 14.478, "c": 6.571}, "sites": [["Zr", "4k", 0, 0, 0.2494], ["Zr", "8n", 0, 0.3342, 0.249], ["Nb", "4i", 0, 0.166, 0], ["Zn", "2b", 0.5, 0, 0], ["Zn", "2c", 0.5, 0, 0.5], ["Zn", "4j", 0, 0.1668, 0.5]], "relaxed_in": "r²SCAN", "starting_structure": "a calculated one from the Alexandria database"}, "values": {"unscreened_plasma_energy_of_free_electrons_eV": 2.59, "least_unscreened_plasma_energy_over_polarisations_eV": 2.5, "polarisation_of_plasmon_and_onset": "none, as they are those of the mean ε", "lowest_plasmon_eV": 16.03, "interband_onset_eV": null, "reflectance_percent": {"450 nm": 56, "550 nm": 55, "633 nm": 52, "650 nm": 52}, "permittivity_at_633_nm": {"ε1": 3.9, "ε2": 22}, "interband_ε2": {"0.5 eV": 111, "0.75 eV": 66, "1 eV": 37, "1.25 eV": 27, "1.5 eV": 22, "2 eV": 22, "3 eV": 16, "5 eV": 8.9}, "colour_CIELAB": {"L*": 79, "a*": -2, "b*": -1, "C*": 2}, "sunlight_absorbed_by_an_opaque_piece_percent": 40, "daylight_through_a_10_nm_film_percent": 19, "width_of_hyperbolic_range_eV": 0.0, "absorption_of_a_small_sphere_in_water_um2_per_um3": {"400 to 700 nm": 13, "700 to 1350 nm": 5.5}, "mean_interband_ε2_from_800_to_2500_nm": 47}, "ground_state": {"method": "r²SCAN", "program": "dft", "energy_above_hull_meV_per_atom": 58, "magnetic_order": "none"}, "notes_on_the_results": {"notes": ["The free electrons' plasma energy is 2.59 eV (2.7 along a, 2.6 along b and 2.5 along c). The mean ε₁ first rises through zero at 1.58 eV, but with an ε₂ of 22 that is too damped to count as a plasmon. The lowest zero that is sharp, or has little loss, is the plasmon at 16.03 eV.", "The mean ε₂ of the transitions between bands is already over 1 at 0.3 eV, the lowest energy that is looked at, so no onset is given. A clear window, in which it stays under 1 just above the plasmon, is looked for only where the plasmon lies under 5 eV.", "At 633 nm, depending on the polarisation, it reflects 50% along a, 52% along b and 54% along c, a contrast of 5 points by the unrounded values.", "The absorption of a small sphere of it in water has no strong, clear peak between 0.5 and 5 eV, but rises to 58 μm² per μm³ by 5 eV. The sphere's plasmon needs ε₁ near −3.5 and a small ε₂.", "From 1.41 eV to 1.77 eV, ε₁ is negative for one polarisation and positive for another, and that is the widest of several such stretches. But to count as hyperbolic it has to be larger in size than ε₂ in both, and no such range is 0.05 eV wide. Within that stretch it comes nearest at 1.55 eV, where ε is −3.4 + 22i along a, −1.3 + 21i along b and 3.5 + 23i along c."]}, "run_times": {"this_property": ["r²SCAN single point with independent-particle optics (12 atoms, 270 k-points, 135-point k-mesh for the optics, 181 bands, k·p interpolation between the k-points): 3.5 min on 4 vCPUs (Intel Xeon)."]}}